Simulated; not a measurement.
{"formula": "TaReSi", "space_group": "Ima2", "property": "orbital make-up of the electronic states", "method": {"name": "r²SCAN, with Löwdin's projections of the states", "program": "our DFT code", "known_error": "In our tests on 61 crystals, our DFT code and VASP agreed within 0.05 eV on a centre and 1 point on a share nine times in ten, but another choice of orbitals often changes a share by 10 to 60% of itself, and typically moves a centre by 0.1 eV, or by 0.3 for an early metal's d and 0.7 for a metal's p."}, "notes": ["Our DFT code projects the states on free atoms' orbitals, made orthogonal by Löwdin's method, and our own script averages over energy, so counts and shares are approximate.", "A shell's centre is the mean energy of the middle 80% of its filled states, over all its element's atoms, and its marks are the means around their 10% and 90% points. Its count includes its share of the bonds, so a formally empty shell has one too.", "Energies are from the Fermi level, and states are counted down to −12 eV, or −17 for Ta 5d and Si 3p. A shell may have gaps between its marks, so its centre is a mean and needn't be a level. Weight in a distant band can pull a mark far out, and the centre too.", "Densities of states are of both spins, and are converged to about 5%, except beside narrow peaks and in dips. Those at the Fermi level are averaged over about 0.1 eV, so beside a steep edge they take in its tail.", "The rest of the states lies in shells that aren't named, such as most elements' outer s, or in no orbital, as between the atoms. Most metals' empty p shells aren't projected on, so their neighbours' counts and shares take in part of that weight.", "These states are calculated without spin–orbit coupling, which would split Re 5d and Ta 5d."], "values": {"filled_shells": {"Ta 5d": {"electrons_per_atom": 4.1, "centre_eV": -3.46, "lower_mark_eV": -7.2, "upper_mark_eV": -1.0}, "Re 5d": {"electrons_per_atom": 6.2, "centre_eV": -3.28, "lower_mark_eV": -6.4, "upper_mark_eV": -1.0}, "Si 3p": {"electrons_per_atom": 2.9, "centre_eV": -4.79, "lower_mark_eV": -7.3, "upper_mark_eV": -2.1}}, "states_at_the_fermi_level_per_eV_per_atom": 0.27, "mean_states_per_eV_per_atom_in_ranges_from_the_fermi_level": {"−1.5 to 0 eV": 0.44, "−0.3 to 0 eV": 0.47, "0 to 0.3 eV": 0.31, "0 to 1.5 eV": 0.58}, "shares_at_the_fermi_level_percent": {"Ta 5d": 46, "Re 5d": 41, "Si 3p": 5, "the rest": 7}, "states_at_the_fermi_level_per_eV_per_atom_of_its_element": {"Ta 5d": 0.37, "Re 5d": 0.33, "Si 3p": 0.044}}, "structure": {"cell": {"a": 6.974, "b": 11.51, "c": 6.672}, "sites": [["Ta", "4b", 0.25, 0.0031, 0], ["Ta", "4b", 0.25, 0.2143, 0.3782], ["Ta", "4b", 0.25, 0.6957, 0.8836], ["Re", "4a", 0, 0, 0.3375], ["Re", "8c", 0.0334, 0.6269, 0.2151], ["Si", "4b", 0.25, 0.0259, 0.6011], ["Si", "8c", 0.0044, 0.6676, 0.5864]], "relaxed_in": "r²SCAN", "starting_structure": "a calculated one from the Materials Project"}, "ground_state": {"method": "r²SCAN", "program": "our DFT code", "energy_above_hull_meV_per_atom": 0, "magnetic_order": "none"}, "notes_on_the_results": {"notes": ["Within 1.5 eV of the Fermi level the density of states, per eV and atom and averaged over about 0.1 eV, is highest (0.83) at the lower end of that range. Within 1.5 eV of the Fermi level it is lowest (0.18) at −0.60 eV.", "The remaining notes are on the crystal's structure and ground state.", "Spin–orbit coupling takes the ground state's density of states at the Fermi level from 0.27 to 0.33 per eV per atom."]}, "run_times": {"this_property": ["Our DFT code, r²SCAN single point with density of states (18 atoms, 6×6×6 k-mesh, 12×12×12 k-mesh for the density of states): 2.1 min on 16 vCPUs (AMD EPYC)."]}}